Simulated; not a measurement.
{"title": "HCl splitting its H–Cl bond, from starts over Al and O, on hydroxylated α-Al₂O₃(1-102), with 4.1 terminal OH and 4.1 bridging OH per nm²", "sort": "an etchant's dissociation", "process": "chemical etching, by neutral molecules or atoms in a vacuum, with no ions, light or solvent", "equation": "the surface + HCl(g) → Cl (on 1 Al) + H (on 1 OH)", "notation": "A star marks an atom that is bound to the rest of the solid, a dot a dangling bond, and (g) one molecule or atom in the gas.", "surface": "hydroxylated α-Al₂O₃(1-102), with 4.1 terminal OH and 4.1 bridging OH per nm².", "molecules": ["HCl, hydrogen chloride"], "series": [{"series": "A molecule parts over two of the surface's atoms (the proton's relay: none; the surface: hydroxylated α-Al₂O₃(1-102), with 4.1 terminal OH and 4.1 bridging OH per nm²; the atoms to which its halves are drawn: Al and O)", "what_changes": "the etchant", "here": "HCl"}, {"series": "A molecule parts over two of the surface's atoms (the etchant: HCl; the proton's relay: none; the atoms to which its halves are drawn: a cation and O)", "what_changes": "the surface and its site", "here": "hydroxylated α-Al₂O₃(1-102), with 4.1 terminal OH and 4.1 bridging OH per nm²; Al and O"}], "method": {"slab": "The slab was cut from the bulk crystal, with 3 layers of five planes, of which the lowest is held. Water was split on it, at places that were sought with the learned potential PET-MAD and ranked in r²SCAN+rVV10. Its back has the same ending, which is held too. For this record DFT relaxed all but the 65 held atoms of the slab's 180 (Al₆₀H₂₀O₁₀₀), in a periodic cell of 10.80 by 11.29 Å at 87° (1.22 nm²) that is 27.5 Å high. The cell's sides and the held atoms' places were set beforehand, with our DFT code, another plane-wave PAW code.", "dft": "Plane-wave PAW DFT in VASP 6.6.1, with a cutoff of 500 eV, the Γ point alone, Gaussian smearing of 0.01 eV and a dipole correction. Each gas is one molecule in a box, at the same cutoff. The PAW datasets are VASP's Al, Cl_h, H_GW and O_GW_new, whose projectors are applied in real space on slabs. Structures were converged on r²SCAN+rVV10's own forces, to 0.03 eV/Å unless a doubt says otherwise, by our optimiser, in which a learned potential only chooses the next point. Each energy is then a single point from a fresh start, with its total moment held at a whole number. Where a closed shell on a slab had orbitals that polarise easily, or a narrow gap, a start with opposed moments was tried too, and a triplet if that won, if the gap was narrow or, in r²SCAN+rVV10, if one atom had filled and empty levels close together. A molecule with a small gap was tried at other total moments. Other methods began from r²SCAN+rVV10's moments, and on a slab kept an open shell's total. The lowest state is given, and that search can miss a lower one. The values in HSE06-D3(BJ), rev-vdW-DF2 and RPBE are such single points on r²SCAN+rVV10's structures, and not those methods' own minima or saddles. RPBE has no dispersion term, so can put a state that dispersion binds, as it does a large adsorbed molecule, far too high. Short launches in RPBE start each run, seed its spins, and print the charges of r²SCAN+rVV10's orbitals, which they then hold still. Their energies and forces, of which VASP can warn, aren't used. HSE06's exact exchange is on VASP's coarser grid (PRECFOCK = Fast), which by an estimate puts about 1% of such cases off by 0.02 to 0.05 eV, or over 10% of a small value.", "search": "Paths were searched with the potential PET-MAD (PET-MAD-S 1.6, learned from r²SCAN without spin), with D3(BJ) added. From 2 choices of reacting atoms it relaxed 128 poses with the bonds half made, tried to climb from 9 of them to saddles, and drove the bonds from 16 other starts, and found 16 paths, repeats included. The choices were of these sorts: over two bonded atoms; over two atoms that aren't bonded. One of the lowest paths was then tried in DFT. A lower path, or another reaction altogether, may exist. Any barrier between the gas and the path's start wasn't searched for in DFT. Beside those counts, a second search from 24 new starts, with another learned potential, offered DFT no further path.", "zero_point_terms": "They are harmonic, from the vibrations of 13 atoms at and around the reacting bonds, with all the others held. DFT's are from central differences of 0.03 Å, which soften the turning of an X–H, so that a free H₂'s or HF's reads up to about 200i cm⁻¹. "}, "known_errors": ["This sort of step hasn't been checked against measurements. Where 17 saddles from the same search were set against experiments, mostly for small molecules on silicon and metals, r²SCAN+rVV10's energy from the gas was off by 0.38 eV on average (70% of their mean size), and too low in 16. These checks, and any counts of repeated searches, are from calculations in our DFT code, another code. The quickest 26 of 28 steps that were searched afresh in both codes had the same sort of outcome, though in one a search found only a part of the path. Their r²SCAN+rVV10 barriers and other energies differed by a mean 0.018 eV (under 2%), and by at most 0.05 eV but for two reaction energies (0.13 and 0.28 eV), whose searches probably found different products. The other 2 weren't compared.", "In a random 44 steps with a whole barrier, a harder search from another seed moved that by a mean 0.04 eV (3%), and lowered no highest saddle by over 0.05 eV, but in two it found only a barrier 0.3 or 0.5 eV (5 or 48%) higher. Of eight with a partial or stray path, it lowered one by 1.05 eV (75% of those barriers' mean). Of 11 with no barrier, it gave a saddle in one. ", "Energies are electronic ones, extrapolated to no smearing, with no zero-point, thermal or entropy terms and no spin–orbit coupling. They hold for this slab and coverage, and the slab's size wasn't varied for this case."], "reacting_bonds": {"mechanism_searched": "The molecule's Cl is drawn towards Al, but may end elsewhere. Its H is drawn towards O, but may end elsewhere.", "site_and_mechanism": "over two atoms that aren't bonded", "bonds_to_break": ["Cl181–H182"], "pairs_that_the_search_drew_together": ["Al146–Cl181", "O160–H182"]}, "outcome": "No barrier was found along this path. DFT followed it downhill to the reacted state. It starts 0.23 eV below the reactants apart, with the gas's nearest atom 2.8 Å from one of the surface's.", "values": [{"quantity": "barrier from the path's start to its end", "definition": "No saddle was found, in r²SCAN+rVV10. The other methods didn't test that.", "eV": {"r²SCAN+rVV10": 0.0}}, {"quantity": "reaction energy", "definition": "The energy of the path's end less that of the reactants apart. It's negative where the step releases energy. The product is the minimum in which this path ends, and may not be the lowest.", "eV": {"r²SCAN+rVV10": -1.69, "HSE06-D3(BJ)": -1.71, "rev-vdW-DF2": -1.47, "RPBE": -0.85}, "agreement": "The slab's 3 methods with dispersion agree on the sign, and span 0.24 eV, or 14% of r²SCAN+rVV10's value. RPBE, without dispersion, has the same sign as r²SCAN+rVV10.", "zero_point_term_to_add_eV": {"r²SCAN+rVV10": 0.15}}, {"quantity": "reaction energy to the lowest product found", "definition": "The energy of the same bond's splitting, to the lowest product of a separate search over sites and conformers, which a learned potential proposed and DFT relaxed. No path to that product was calculated. This case's series take this value. Its route or site: over two bonded atoms. In it Al146 is bonded to O138, O143, O156, O161, O116 and Cl181; O156 is bonded to H182, Al146, Al135 and Al151; Cl181 is bonded to Al146; H182 is bonded to O156.", "eV": {"r²SCAN+rVV10": -1.85, "HSE06-D3(BJ)": -1.84, "rev-vdW-DF2": -1.66, "RPBE": -0.96}, "agreement": "The slab's 3 methods with dispersion agree on the sign, and span 0.19 eV, or 10% of r²SCAN+rVV10's value. RPBE, without dispersion, has the same sign as r²SCAN+rVV10."}], "states": {"about": "All of these are r²SCAN+rVV10's, unless a key names another method. An atom's number is its place in the cell, and a bonded neighbour is any atom within about 1.3 times the sum of the covalent radii, which at a saddle can be a mere contact. Energies count from the surface before the step, with any arriving gas far away. Stiff vibrations are the harmonic ones above 1300 cm⁻¹, of the atoms around the reacting bonds alone. A slab's gap and edges are those of the whole thin slab at its k-points, surface states and underside included, so they aren't the material's own. Where a molecule has no bound empty level, its LUMO is a state of its box. The dipole is the whole cell's, and is positive where its positive end is on top. Bader's charges are from VASP's smooth valence density, in basins that critic2 found, and in tests lay up to 0.23 e from those of our DFT code (about 6% of Si's, and 10% of H's). ", "in_order": [{"state": "the surface before the step", "is": "a minimum", "stiff_vibrations_per_cm": [2858], "bonded_neighbours_Å": {"Al146": "O156 1.77, O138 1.83, O116 1.85, O161 1.93, O143 1.93", "O160": "Al149 1.77, Al154 1.86, Al133 1.93"}, "bader_charges_e": {"Al146": 2.49, "O160": -1.65}, "gap_eV": {"r²SCAN+rVV10": 5.19, "HSE06-D3(BJ)": 6.15}, "band_edges_from_the_vacuum_eV": {"r²SCAN+rVV10": {"highest_filled": -6.53, "lowest_empty": -1.34}, "HSE06-D3(BJ)": {"highest_filled": -7.38, "lowest_empty": -1.23}}, "dipole_e_Å": 0.0}, {"state": "the arriving gas", "is": "a molecule of HCl", "lengths_Å": {"Cl181–H182": 1.28}, "stiff_vibrations_per_cm": [2979], "bonded_neighbours_Å": {"Cl181": "H182 1.28", "H182": "Cl181 1.28"}, "bader_charges_e": {"Cl181": -0.3, "H182": 0.3}, "homo_lumo_gap_eV": {"r²SCAN+rVV10": 7.79, "HSE06-D3(BJ)": 8.3}}, {"state": "the path's start", "is": "no minimum, but the point from which DFT's free relaxation began, as the potential's search placed it", "energy_eV": -0.23, "lengths_Å": {"Cl181–H182": 1.28, "Al146–Cl181": 5.2, "O160–H182": 3.99}}, {"state": "the path's end", "is": "a minimum", "energy_eV": -1.69, "lengths_Å": {"Cl181–H182": 1.91, "Al146–Cl181": 2.32, "O160–H182": 3.53}, "stiff_vibrations_per_cm": [2801, 3722], "bonded_neighbours_Å": {"Al146": "O156 1.78, O138 1.87, O161 1.98, O143 2.02, O116 2.03, Cl181 2.32", "O160": "Al149 1.76, Al154 1.88, Al133 1.93", "Cl181": "Al146 2.32", "H182": "O171 1.01"}, "bader_charges_e": {"Al146": 2.5, "O160": -1.64, "Cl181": -0.78, "H182": 0.67, "sum over the atoms from the gas": -0.12}, "gap_eV": {"r²SCAN+rVV10": 5.1, "HSE06-D3(BJ)": 6.04}, "dipole_e_Å": -0.03, "other_bonds_since_the_reactants": "O171–H182 formed"}]}, "structures": {"about": "Positions in Å of the reacting groups and the atoms that hold them, with the vacuum along +z. The minima and saddles are r²SCAN+rVV10's. The slab is periodic in its plane, so two bonded atoms may be printed a cell apart.", "the path's start": "O116 7.18 9.92 15.00; Al133 10.32 9.18 15.43; O138 9.55 10.82 16.13; O143 8.80 8.34 16.18; Al146 7.99 10.03 16.66; Al149 12.17 7.77 16.66; Al154 11.32 11.06 16.99; O156 7.06 11.46 17.12; O160 11.25 9.20 17.12; O161 6.60 8.81 17.22; O171 8.24 7.19 18.53; Cl181 9.90 9.59 21.47; H182 9.48 8.69 20.66", "the path's end": "O116 7.22 9.91 15.06; Al133 10.30 9.19 15.46; O138 9.55 10.81 16.16; O143 8.80 8.30 16.23; Al146 8.03 10.04 16.92; Al149 12.17 7.78 16.64; Al154 11.33 11.08 16.98; O156 7.02 11.49 17.12; O160 11.26 9.21 17.12; O161 6.51 8.80 17.19; O171 8.39 6.89 18.61; Cl181 8.57 9.71 19.14; H182 8.61 7.80 18.99"}, "run_times": ["search for the step's paths with the learned potential PET-MAD and D3(BJ) (182 atoms): 2,731 s on 16 vCPUs (AMD EPYC).", "starts for a second search with the learned potential PET-MAD and D3(BJ) (182 atoms): 452 s on 8 vCPUs (AMD EPYC).", "searches for saddles and their ends with a learned potential, and not DFT (182 atoms): 17 s on one shared H100.", "r²SCAN+rVV10 relaxation in VASP, with the learned potential PET-MAD choosing the steps, 4 runs (180 to 182 atoms): 449 to 497 s each on 32 vCPUs (AMD EPYC).", "r²SCAN+rVV10 single point in VASP, after a rough start in RPBE, 6 runs (180 to 182 atoms): 273 to 375 s each on 32 vCPUs (AMD EPYC, Intel Xeon).", "r²SCAN+rVV10 relaxation of a molecule in VASP, with the learned potential PET-MAD choosing the steps (2 atoms): 57 s on 8 vCPUs (AMD EPYC).", "r²SCAN+rVV10 single point of a molecule in VASP, after a rough start in RPBE (2 atoms): 91 s on 8 vCPUs (AMD EPYC).", "r²SCAN+rVV10 search for saddles and their ends in VASP, with the learned potential PET-MAD choosing the steps (182 atoms): 1,005 s on 32 vCPUs (AMD EPYC).", "search for the lowest product with the learned potential PET-MAD and D3(BJ) (182 atoms): 604 s on 16 vCPUs (AMD EPYC).", "rev-vdW-DF2 single point in VASP, after a rough start in RPBE, 3 runs (180 to 182 atoms): 344 to 347 s each on 16 vCPUs (AMD EPYC).", "RPBE single point in VASP, after a rough start in RPBE, 3 runs (180 to 182 atoms): 283 to 514 s each on 16 vCPUs (AMD EPYC).", "HSE06-D3(BJ) single point in VASP, after a rough start in RPBE, 3 runs (180 to 182 atoms): 509 to 999 s each on 32 vCPUs (AMD EPYC, Intel Xeon).", "rev-vdW-DF2 single point of a molecule in VASP, after a rough start in RPBE (2 atoms): 48 s on 8 vCPUs (AMD EPYC).", "RPBE single point of a molecule in VASP, after a rough start in RPBE (2 atoms): 26 s on 8 vCPUs (AMD EPYC).", "HSE06-D3(BJ) single point of a molecule in VASP, after a rough start in RPBE (2 atoms): 37 s on 8 vCPUs (AMD EPYC).", "r²SCAN+rVV10 force constants by finite differences in VASP, 2 runs (180 to 182 atoms): 6,834 to 8,439 s each on 32 vCPUs (AMD EPYC, Intel Xeon).", "r²SCAN+rVV10 force constants by finite differences in VASP (2 atoms): 359 s on 8 vCPUs (AMD EPYC)."]}